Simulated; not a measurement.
{"material": "amorphous SiO₂/largely crystalline HfO₂ with an oxide layer of 50% Ge and 50% Nb", "family": "dipole layers between amorphous silica and largely crystalline hafnia", "design": {"dopant": "Nb", "codopant": "Ge", "share": 50}, "added_cations_1e14_per_cm2": {"Ge": 3.63, "Nb": 3.63}, "method": "Learned potentials made this structure. NEP89 quenched the two films, and PET-MAD relaxed them, and then, with every mass set to 25 u, melted the middle of the stack at 5000 K, held it at 3200 K for 4.5 ps, cooled it to 1400 K in 9 ps and then to 100 K, and relaxed it. r²SCAN at 500 eV (PAW, Γ point, dipole correction) then relaxed it for up to 12 steps, towards 0.12 eV/Å. Atoms tagged 0 stayed where the potentials put them, and those tagged 2 moved as one body. The undoped stacks' and crystalline oxides' values were calculated beforehand in the DFT code, with the same PAW files. A threshold shift is the vacuum step of a blank, which is the same stack with a layer of HfO₂, less this stack's.", "check_against_measurements": "This method missed its check: for six elements, differences between mean shifts were 0.32 V off, where 0.25 was allowed and predicting no change gives 0.44. That supports a large change's direction, and not its size. The other quantities are unchecked. No measured shift was compared for Ge. No measured shift was compared for Nb.", "limits": "There is no silicon channel, gate metal or fixed charge, and the layer was put at the interface by hand. The potentials have no explicit long-range electrostatics. PET-MAD's energies favour large dipoles more than r²SCAN's do, so it probably exaggerates differences between layers. The slab's free faces can set its gap. The melt's height is fixed by an assumed volume for each oxide, which the added thickness mostly repeats.", "note": "This is one small glass. Its step scatters from glass to glass by 0.6 to 1.2 V, depending on the layer, so only the mean of many is a prediction. A state's shares are as the DFT code divides it among the atoms, and another division would give other shares.", "zero_of_the_shifts": "The blank only adds HfO₂ to HfO₂, which should shift nothing, yet its vacuum step lies 0.26 ± 0.05 V from that of the stack with no layer, for an unknown cause. So the zero of these shifts is unsure by about that much, and those from the blank were mostly more negative than the measured ones. This layer's mean shift is negative from the blank and positive from the stack with no layer, so the calculation doesn't show which way it moves a threshold.", "threshold_shift_of_all_cells_V": {"mean": -0.135, "standard_error": 0.064, "cells": 125, "mean_from_the_stack_with_no_layer": 0.124}, "r2SCAN": {"vacuum_step_hafnia_less_silica_eV": -1.475, "slab_gap_eV": 3.558, "highest_filled_state_shares": {"O": 0.95, "Si": 0.0, "Hf": 0.05, "Nb": 0.0, "Ge": 0.0}, "lowest_empty_state_shares": {"O": 0.33, "Si": 0.0, "Hf": 0.09, "Nb": 0.57, "Ge": 0.01}, "threshold_shift_V": 0.477, "largest_force_left_eV_per_angstrom": 0.118, "dopants": {"Ge": {"effective_coordination_number": 3.97, "oxygen_bond_angstrom": 1.755, "share_of_its_oxygens_on_Si": 0.2, "share_of_its_oxygens_on_Hf": 0.33}, "Nb": {"effective_coordination_number": 4.65, "oxygen_bond_angstrom": 1.912, "share_of_its_oxygens_on_Si": 0.1, "share_of_its_oxygens_on_Hf": 0.6}}, "Si_O_Si_bridges": 42, "oxygens_on_one_Si": 12, "O_O_bonds": 0}, "structure_from_the_learned_potentials": {"cell_angstrom": [10.5, 10.5, 30.0], "elements": "O O Si Si Si Si O Si O O O Si O O O O O O O O Si Si Si Si O O O O O O O Si O O O O O O Si O Si O O O Si Si Si Si O O Si Si Si O O O Si O O O O O O Si Si Si O O O O O O Hf O O O Hf O Hf O O Hf Hf O Hf O O O O Hf O Hf Hf O O O O O O O O O O O O O O O O Hf O O Hf Hf O Hf O O O O Hf Hf Hf O Hf Hf Hf Hf O O O O O O Hf O O O O Hf Hf O O Hf O O Nb O O O O O Ge O Nb O O Ge Ge Nb O Nb O O O O Ge O O O", "tags": "01000011111001110101001001000010001001101101101111101111101100010011000011211122222122212221112211222121211111121222211212121221121122211211212111111111111111111111111111", "positions_angstrom": [[1.488, 1.186, 7.215], [3.562, 1.312, 10.32], [5.208, 3.607, 6.559], [2.001, 6.512, 8.78], [0.108, 1.765, 7.91], [2.524, 10.424, 6.989], [9.571, 2.812, 11.5], [2.629, 4.011, 19.073], [2.804, 3.598, 11.313], [7.95, 3.293, 17.713], [3.411, 1.686, 12.954], [10.142, 4.735, 8.21], [2.964, 9.984, 8.508], [9.603, 8.023, 10.512], [4.759, 9.405, 10.277], [2.486, 8.108, 20.209], [0.076, 7.246, 5.416], [1.463, 0.467, 14.76], [6.92, 10.474, 6.428], [6.065, 0.221, 12.042], [5.449, 0.636, 6.762], [6.545, 5.991, 6.701], [3.854, 4.828, 11.585], [3.738, 6.014, 6.424], [5.057, 3.62, 8.176], [6.371, 3.636, 10.297], [7.717, 6.801, 5.945], [5.443, 2.107, 6.082], [2.614, 6.814, 5.592], [1.752, 9.341, 6.058], [2.24, 7.239, 10.205], [5.653, 4.68, 9.239], [9.348, 0.839, 7.4], [1.266, 7.563, 7.784], [7.308, 8.775, 10.931], [9.539, 5.99, 7.389], [3.376, 6.123, 8.009], [3.868, 7.778, 15.141], [9.158, 4.35, 11.101], [9.103, 8.836, 6.531], [0.784, 2.036, 20.81], [0.339, 1.801, 9.46], [10.342, 3.314, 7.429], [6.765, 2.436, 12.875], [6.505, 3.721, 11.944], [9.23, 7.217, 6.345], [2.71, 1.981, 11.521], [5.88, 9.246, 11.43], [4.505, 5.358, 10.186], [9.13, 4.429, 9.47], [10.287, 1.474, 10.923], [4.172, 0.146, 9.387], [2.318, 7.389, 11.828], [7.828, 4.667, 11.983], [10.108, 5.576, 11.569], [3.038, 8.687, 12.507], [9.892, 7.159, 11.898], [7.96, 9.428, 8.625], [1.208, 1.343, 11.714], [9.32, 0.156, 10.752], [6.523, 4.466, 6.133], [3.907, 4.44, 5.996], [3.986, 0.092, 6.242], [8.602, 9.275, 10.15], [1.427, 7.761, 6.167], [8.323, 10.082, 7.198], [5.118, 4.38, 12.501], [5.588, 8.142, 12.614], [5.176, 6.732, 6.234], [1.083, 5.178, 8.82], [6.45, 5.825, 8.352], [5.37, 0.556, 8.381], [7.401, 6.924, 20.494], [0.365, 8.242, 18.83], [7.495, 4.269, 22.762], [5.474, 2.253, 18.436], [5.719, 9.605, 19.19], [9.287, 5.446, 20.952], [7.496, 8.05, 24.141], [0.5, 6.803, 22.56], [3.996, 4.275, 22.772], [5.746, 5.386, 23.045], [3.994, 8.053, 24.147], [5.025, 7.537, 18.065], [5.746, 0.142, 23.054], [0.496, 4.274, 22.771], [9.245, 1.504, 24.534], [3.841, 10.397, 19.179], [2.245, 1.509, 24.541], [3.995, 2.805, 24.165], [5.746, 1.506, 24.531], [0.437, 6.879, 20.485], [5.994, 4.096, 18.831], [7.748, 10.072, 14.186], [2.246, 9.201, 24.578], [2.246, 3.954, 24.584], [1.532, 3.154, 14.708], [8.688, 6.77, 16.41], [9.242, 3.949, 24.583], [0.498, 9.528, 22.761], [3.988, 1.556, 22.578], [5.965, 0.315, 20.874], [2.244, 6.759, 24.525], [0.039, 3.708, 17.468], [7.494, 1.551, 22.576], [2.217, 5.412, 18.267], [9.182, 8.012, 20.725], [5.822, 5.608, 20.898], [4.101, 4.588, 19.556], [9.194, 4.199, 19.178], [6.016, 5.19, 17.041], [3.984, 6.804, 22.561], [8.425, 8.246, 14.861], [0.498, 8.051, 24.146], [5.748, 9.197, 24.573], [2.246, 0.147, 23.059], [7.496, 9.524, 22.755], [7.389, 3.389, 20.13], [6.592, 7.904, 15.691], [3.994, 9.528, 22.761], [3.984, 1.335, 17.486], [0.495, 2.804, 24.166], [1.944, 9.749, 19.052], [9.247, 6.754, 24.513], [9.109, 9.454, 19.281], [9.246, 5.385, 23.045], [2.245, 5.391, 23.05], [3.953, 6.652, 20.456], [10.332, 5.867, 18.811], [5.749, 3.951, 24.584], [7.597, 5.639, 18.905], [7.506, 8.186, 18.678], [5.744, 6.757, 24.512], [0.497, 1.556, 22.579], [7.496, 2.802, 24.162], [0.753, 5.846, 15.671], [1.75, 3.264, 20.299], [9.244, 9.194, 24.571], [2.794, 2.847, 18.003], [1.059, 6.741, 17.426], [9.247, 0.141, 23.054], [9.1, 0.151, 20.917], [7.494, 6.798, 22.557], [7.565, 1.442, 20.466], [10.062, 9.069, 15.851], [2.17, 5.732, 20.976], [6.978, 6.773, 17.182], [4.842, 10.222, 14.312], [5.012, 9.923, 17.058], [10.458, 0.076, 18.258], [9.608, 1.533, 16.024], [6.806, 1.812, 15.494], [8.164, 2.622, 16.132], [8.886, 7.444, 13.144], [0.373, 0.181, 16.318], [2.482, 8.226, 17.374], [8.944, 3.875, 15.108], [4.16, 8.4, 16.766], [4.317, 8.656, 13.701], [6.376, 0.778, 13.856], [3.066, 6.031, 12.327], [0.227, 4.065, 15.705], [3.94, 1.896, 15.591], [0.846, 7.594, 12.428], [2.142, 0.288, 17.23], [5.626, 8.083, 20.523], [2.629, 1.763, 14.505], [7.511, 0.197, 18.83], [9.835, 2.516, 20.242], [1.508, 0.6, 20.559]]}, "structure_after_r2SCAN": {"cell_angstrom": [10.5, 10.5, 30.0], "elements": "O O Si Si Si Si O Si O O O Si O O O O O O O O Si Si Si Si O O O O O O O Si O O O O O O Si O Si O O O Si Si Si Si O O Si Si Si O O O Si O O O O O O Si Si Si O O O O O O Hf O O O Hf O Hf O O Hf Hf O Hf O O O O Hf O Hf Hf O O O O O O O O O O O O O O O O Hf O O Hf Hf O Hf O O O O Hf Hf Hf O Hf Hf Hf Hf O O O O O O Hf O O O O Hf Hf O O Hf O O Nb O O O O O Ge O Nb O O Ge Ge Nb O Nb O O O O Ge O O O", "tags": "01000011111001110101001001000010001001101101101111101111101100010011000011211122222122212221112211222121211111121222211212121221121122211211212111111111111111111111111111", "positions_angstrom": [[1.488, 1.186, 7.215], [3.558, 1.331, 10.294], [5.208, 3.607, 6.559], [2.001, 6.512, 8.78], [0.108, 1.765, 7.91], [2.524, 10.424, 6.989], [9.548, 2.833, 11.486], [2.53, 4.245, 18.934], [2.797, 3.648, 11.252], [7.878, 3.473, 17.601], [3.418, 1.775, 12.903], [10.142, 4.735, 8.21], [2.964, 9.984, 8.508], [9.606, 8.032, 10.487], [4.761, 9.418, 10.276], [2.393, 8.31, 20.085], [0.076, 7.246, 5.416], [1.409, 0.649, 14.666], [6.92, 10.474, 6.428], [6.06, 0.275, 12.007], [5.449, 0.636, 6.762], [6.545, 5.991, 6.701], [3.852, 4.862, 11.566], [3.738, 6.014, 6.424], [5.057, 3.62, 8.176], [6.365, 3.638, 10.29], [7.717, 6.801, 5.945], [5.443, 2.107, 6.082], [2.614, 6.814, 5.592], [1.752, 9.341, 6.058], [2.237, 7.247, 10.195], [5.653, 4.68, 9.239], [9.348, 0.839, 7.4], [1.266, 7.563, 7.784], [7.316, 8.809, 10.938], [9.539, 5.99, 7.389], [3.376, 6.123, 8.009], [3.823, 7.866, 15.1], [9.146, 4.375, 11.087], [9.103, 8.836, 6.531], [0.692, 2.254, 20.683], [0.327, 1.809, 9.457], [10.342, 3.314, 7.429], [6.777, 2.483, 12.847], [6.496, 3.76, 11.927], [9.23, 7.217, 6.345], [2.706, 2.033, 11.472], [5.889, 9.288, 11.422], [4.523, 5.388, 10.18], [9.121, 4.447, 9.462], [10.278, 1.496, 10.92], [4.172, 0.146, 9.387], [2.321, 7.414, 11.813], [7.813, 4.712, 11.954], [10.103, 5.591, 11.566], [3.026, 8.73, 12.46], [9.898, 7.179, 11.873], [7.96, 9.428, 8.625], [1.207, 1.4, 11.7], [9.326, 0.165, 10.763], [6.523, 4.466, 6.133], [3.907, 4.44, 5.996], [3.986, 0.092, 6.242], [8.608, 9.291, 10.147], [1.427, 7.761, 6.167], [8.323, 10.082, 7.198], [5.109, 4.407, 12.487], [5.585, 8.201, 12.614], [5.176, 6.732, 6.234], [1.083, 5.178, 8.82], [6.45, 5.825, 8.352], [5.37, 0.556, 8.381], [7.321, 7.116, 20.363], [0.275, 8.444, 18.72], [7.4, 4.499, 22.622], [5.407, 2.432, 18.364], [5.623, 9.81, 19.102], [9.181, 5.667, 20.816], [7.4, 8.28, 24.001], [0.405, 7.034, 22.42], [3.9, 4.505, 22.632], [5.651, 5.616, 22.906], [3.898, 8.283, 24.007], [4.926, 7.665, 17.972], [5.65, 0.372, 22.914], [0.4, 4.504, 22.632], [9.15, 1.734, 24.394], [3.741, 10.6, 19.09], [2.149, 1.739, 24.401], [3.9, 3.035, 24.025], [5.65, 1.736, 24.392], [0.354, 7.09, 20.35], [5.908, 4.294, 18.704], [7.75, 10.192, 14.127], [2.15, 9.432, 24.438], [2.15, 4.184, 24.445], [1.513, 3.328, 14.605], [8.652, 6.977, 16.373], [9.146, 4.18, 24.443], [0.403, 9.758, 22.622], [3.892, 1.786, 22.438], [5.863, 0.539, 20.748], [2.148, 6.989, 24.385], [-0.037, 3.92, 17.326], [7.398, 1.782, 22.436], [2.109, 5.632, 18.106], [9.086, 8.227, 20.592], [5.731, 5.816, 20.758], [4.008, 4.819, 19.396], [9.112, 4.402, 19.042], [5.959, 5.366, 16.903], [3.888, 7.034, 22.421], [8.41, 8.363, 14.778], [0.402, 8.282, 24.006], [5.652, 9.427, 24.433], [2.15, 0.377, 22.919], [7.4, 9.754, 22.615], [7.3, 3.613, 20.01], [6.553, 8.061, 15.56], [3.898, 9.759, 22.622], [3.902, 1.538, 17.412], [0.4, 3.034, 24.026], [1.847, 9.955, 18.942], [9.151, 6.984, 24.374], [9.005, 9.662, 19.16], [9.15, 5.615, 22.906], [2.15, 5.622, 22.91], [3.869, 6.864, 20.305], [10.25, 6.063, 18.688], [5.653, 4.181, 24.444], [7.519, 5.831, 18.773], [7.39, 8.38, 18.567], [5.648, 6.987, 24.372], [0.402, 1.786, 22.439], [7.4, 3.032, 24.022], [0.664, 6.027, 15.525], [1.664, 3.473, 20.161], [9.149, 9.425, 24.431], [2.727, 3.067, 17.879], [0.922, 6.947, 17.276], [9.152, 0.371, 22.915], [9.003, 0.38, 20.774], [7.398, 7.028, 22.418], [7.46, 1.662, 20.32], [10.04, 9.213, 15.746], [2.08, 5.933, 20.825], [6.886, 6.963, 17.069], [4.794, 10.302, 14.265], [4.912, 10.077, 16.987], [10.364, 0.271, 18.135], [9.559, 1.726, 15.918], [6.754, 1.919, 15.452], [8.105, 2.797, 16.021], [8.882, 7.501, 13.097], [0.305, 0.356, 16.2], [2.368, 8.431, 17.266], [8.868, 4.05, 14.99], [4.053, 8.557, 16.703], [4.294, 8.733, 13.664], [6.339, 0.855, 13.824], [3.075, 6.064, 12.319], [0.166, 4.241, 15.562], [3.908, 2.061, 15.509], [0.848, 7.604, 12.412], [2.058, 0.509, 17.131], [5.536, 8.296, 20.42], [2.592, 1.927, 14.426], [7.41, 0.394, 18.706], [9.746, 2.729, 20.112], [1.415, 0.818, 20.44]]}, "run_times": ["melt and quench of 2 cells with the learned potential PET-MAD, 64 runs (170 atoms): 2,487 to 5,472 s each on 4 vCPUs (AMD EPYC, Intel Xeon).", "r²SCAN relaxation, 128 runs (170 atoms): 121 to 1,749 s each on 16 vCPUs (AMD EPYC, Intel Xeon).", "HSE06 single point, 4 runs (170 atoms): 461 to 986 s each on 16 vCPUs (AMD EPYC, Intel Xeon)."]}